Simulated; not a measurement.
{"material": "amorphous Y₀.₈Al₀.₂O₁.₅ on Ge", "family": "amorphous insulators on silicon, germanium and other cubic channels", "design": {"channel": "Ge", "host": "Y", "guest": "Al", "share": 0.2, "nitrogen": 0}, "what": "one cell of amorphous Y₀.₈Al₀.₂O₁.₅", "formula": "Al8Y32O60", "method": "Quenched from the melt with the learned potential PET-MAD, which also gave the vibrations, and relaxed with its cell in r²SCAN (our DFT code). The gap with vibrations is from one snapshot, so its difference from the gap at rest is noisy. A gap is at Γ. It passes over one filled level for every 20 anions, and up to as many empty ones that are spread over fewer than ten atoms. The optical permittivity is from r²SCAN in VASP.", "check_against_measurements": {"summary": "This method failed its check, against internal photoemission from one group on 12 channels and photoemission from seven groups on silicon. Between channels, a change in the insulator's conduction edge over the channel's valence edge was 0.68 eV off (root mean square), where 0.5 was allowed and predicting no change gives 0.70. A change of insulator was 0.69 eV off for electrons, against 0.64, and 0.87 for holes, against 0.92. Without silica, both were about twice as far off as predicting no change. Against internal photoemission, the conduction edges of insulators other than silica lay 0.5 eV too low on silicon, on average, and 0.5 eV too high on germanium. Barriers for holes were 0.7 eV too high on average, and Al₂O₃'s and HfO₂'s on silicon 0.9 to 2.3 eV too high. Nine of the alloy channels weren't compared, SiGe among them. The channel's gap, which the barrier for electrons subtracts, is unchecked, as are the density, the permittivity and the bonds.", "properties": {}}, "caveats": ["By our own rule, a cell is partly crystallised if its cations' strongest Bragg peak is over half a perfect crystal's. Glassy ones have 0.15 to 0.4 of it, and some lie between.", "The hybrid's gaps of these glasses can miss those of real films by about 2 eV either way. Silica's is 9.9 eV against a measured 8.9 (Afanas'ev and Stesmans, 2000)."], "quench_ps": 13.8, "partly_crystallised": false, "density_g_cm3": 4.573, "optical_permittivity_zz": 3.563, "gap_ev": {"r2scan": 4.048, "hse06": 5.049, "dielectric_dependent_pbe0": 6.063, "dielectric_dependent_pbe0_with_vibrations": 5.699}, "cations": {"Al": {"anions_around": 4.25, "median_bond_angstrom": 1.783}, "Y": {"anions_around": 6.062, "median_bond_angstrom": 2.286}}, "largest_force_left_ev_angstrom": 0.023, "structure_from_learned_potential": {"lattice_angstrom": [[11.393, 0.0, 0.0], [0.0, 11.393, 0.0], [0.0, 0.0, 11.393]], "sites_fractional": [["O", 0.9668, 0.8597, 0.4883], ["Y", 0.7212, 0.5882, 0.2898], ["Y", 0.233, 0.9702, 0.6943], ["Y", 0.8875, 0.0249, 0.4114], ["O", 0.3274, 0.0919, 0.8276], ["O", 0.3003, 0.0291, 0.532], ["O", 0.1583, 0.6038, 0.8034], ["Y", 0.0093, 0.9723, 0.8936], ["Al", 0.3099, 0.1578, 0.1917], ["Y", 0.6552, 0.5098, 0.8981], ["O", 0.1696, 0.6058, 0.159], ["O", 0.5477, 0.9834, 0.6171], ["Y", 0.7604, 0.1708, 0.95], ["Y", 0.5252, 0.325, 0.0926], ["O", 0.933, 0.1061, 0.009], ["O", 0.3906, 0.2855, 0.226], ["O", 0.5204, 0.2571, 0.6523], ["O", 0.6843, 0.1999, 0.14], ["Y", 0.2759, 0.3838, 0.6315], ["O", 0.4228, 0.8058, 0.0445], ["Y", 0.3263, 0.9251, 0.3673], ["Al", 0.9092, 0.8588, 0.6414], ["O", 0.0965, 0.1017, 0.7767], ["O", 0.6184, 0.4234, 0.2316], ["O", 0.1735, 0.5098, 0.5341], ["Y", 0.3519, 0.5474, 0.8621], ["O", 0.8971, 0.7172, 0.2505], ["Y", 0.4894, 0.1999, 0.8277], ["O", 0.1626, 0.9404, 0.0147], ["Y", 0.1147, 0.6776, 0.6208], ["O", 0.1109, 0.2655, 0.5153], ["O", 0.7211, 0.4753, 0.7241], ["Y", 0.0033, 0.4287, 0.4445], ["O", 0.4696, 0.7856, 0.3692], ["O", 0.6225, 0.7005, 0.1654], ["O", 0.1118, 0.3551, 0.7524], ["O", 0.4796, 0.1363, 0.0212], ["Y", 0.348, 0.9709, 0.9886], ["O", 0.9379, 0.5102, 0.8498], ["O", 0.753, 0.6618, 0.9475], ["O", 0.8522, 0.1512, 0.5535], ["Y", 0.2015, 0.2358, 0.8885], ["Y", 0.4295, 0.6898, 0.1984], ["O", 0.6807, 0.1143, 0.7804], ["Y", 0.0439, 0.1151, 0.1701], ["O", 0.3791, 0.5371, 0.6685], ["Al", 0.0884, 0.4753, 0.8495], ["O", 0.5216, 0.6269, 0.8699], ["O", 0.5574, 0.749, 0.6067], ["Al", 0.71, 0.9707, 0.7248], ["O", 0.5083, 0.0228, 0.3702], ["O", 0.6283, 0.258, 0.4383], ["Y", 0.8252, 0.8661, 0.1543], ["O", 0.3509, 0.3454, 0.8281], ["O", 0.2059, 0.1378, 0.3074], ["O", 0.3684, 0.0159, 0.1834], ["O", 0.8537, 0.2769, 0.799], ["O", 0.6811, 0.9467, 0.053], ["O", 0.3724, 0.5528, 0.3399], ["Y", 0.4196, 0.6491, 0.516], ["O", 0.0124, 0.6288, 0.446], ["O", 0.2445, 0.7904, 0.2643], ["O", 0.882, 0.7029, 0.6669], ["O", 0.3643, 0.8544, 0.7652], ["O", 0.923, 0.1809, 0.2984], ["Y", 0.6221, 0.8823, 0.451], ["Y", 0.5767, 0.0419, 0.1823], ["Y", 0.5998, 0.7819, 0.9744], ["Y", 0.9063, 0.7052, 0.8605], ["O", 0.062, 0.8559, 0.7135], ["Al", 0.9139, 0.7379, 0.4038], ["Y", 0.7596, 0.2848, 0.2973], ["O", 0.6249, 0.3219, 0.9263], ["Al", 0.2078, 0.2659, 0.3955], ["O", 0.2108, 0.2006, 0.0798], ["Y", 0.7057, 0.6271, 0.5973], ["O", 0.1536, 0.3896, 0.313], ["O", 0.6172, 0.874, 0.8062], ["Al", 0.5032, 0.8596, 0.7047], ["Y", 0.4636, 0.1336, 0.5177], ["O", 0.7618, 0.7166, 0.437], ["Y", 0.1035, 0.7946, 0.1352], ["O", 0.9004, 0.3938, 0.6032], ["O", 0.9926, 0.9436, 0.2306], ["O", 0.2511, 0.749, 0.5094], ["O", 0.5951, 0.5411, 0.4617], ["O", 0.7387, 0.9614, 0.3078], ["O", 0.8534, 0.9196, 0.7857], ["Y", 0.1901, 0.6184, 0.3539], ["O", 0.4085, 0.4882, 0.0562], ["O", 0.9552, 0.8154, 0.0059], ["O", 0.3453, 0.2932, 0.4683], ["Y", 0.9972, 0.2181, 0.6601], ["Y", 0.4925, 0.3974, 0.3782], ["Al", 0.8651, 0.4219, 0.7489], ["O", 0.1543, 0.4162, 0.9716], ["Y", 0.7098, 0.2613, 0.6256], ["O", 0.7713, 0.9246, 0.5843], ["O", 0.8474, 0.4476, 0.3332], ["Y", 0.2388, 0.4297, 0.1384]]}, "structure_after_r2scan": {"lattice_angstrom": [[11.375, 0.378, 0.144], [0.378, 11.385, -0.164], [0.144, -0.164, 11.291]], "sites_fractional": [["O", 0.9375, 0.8562, 0.4919], ["Y", 0.703, 0.5932, 0.2989], ["Y", 0.2145, 0.9274, 0.65], ["Y", 0.91, 0.0241, 0.3899], ["O", 0.3491, 0.1077, 0.8297], ["O", 0.2852, 0.0258, 0.5137], ["O", 0.1125, 0.6044, 0.8146], ["Y", 0.0203, 0.9723, 0.8835], ["Al", 0.3478, 0.1611, 0.1574], ["Y", 0.7001, 0.5125, 0.9071], ["O", 0.1894, 0.6096, 0.1567], ["O", 0.518, 0.9828, 0.6205], ["Y", 0.7787, 0.1895, 0.9457], ["Y", 0.5325, 0.3437, 0.1032], ["O", 0.9525, 0.117, 0.0], ["O", 0.3942, 0.2944, 0.2327], ["O", 0.5181, 0.2593, 0.6552], ["O", 0.6981, 0.2031, 0.1357], ["Y", 0.2788, 0.4005, 0.6432], ["O", 0.3705, 0.7633, 0.0172], ["Y", 0.3414, 0.9434, 0.3397], ["Al", 0.8876, 0.8549, 0.6495], ["O", 0.1103, 0.0851, 0.755], ["O", 0.6176, 0.4248, 0.2483], ["O", 0.1638, 0.5053, 0.5325], ["Y", 0.3725, 0.5803, 0.8725], ["O", 0.8617, 0.717, 0.2552], ["Y", 0.4889, 0.2253, 0.8402], ["O", 0.1766, 0.9675, 0.0034], ["Y", 0.088, 0.6627, 0.6216], ["O", 0.1109, 0.256, 0.4826], ["O", 0.7187, 0.4597, 0.7191], ["Y", 0.0056, 0.4244, 0.427], ["O", 0.476, 0.7957, 0.3844], ["O", 0.5921, 0.6658, 0.1547], ["O", 0.1061, 0.3527, 0.7441], ["O", 0.4715, 0.1703, 0.0405], ["Y", 0.3614, 0.9626, 0.9547], ["O", 0.9113, 0.4981, 0.8482], ["O", 0.7698, 0.6808, 0.9682], ["O", 0.866, 0.1273, 0.5527], ["Y", 0.1959, 0.2281, 0.8789], ["Y", 0.4056, 0.6588, 0.1862], ["O", 0.6753, 0.1172, 0.8019], ["Y", 0.0715, 0.1132, 0.1565], ["O", 0.3646, 0.5589, 0.6783], ["Al", 0.0683, 0.4658, 0.854], ["O", 0.5525, 0.6209, 0.8678], ["O", 0.5485, 0.7508, 0.6263], ["Al", 0.7003, 0.965, 0.7725], ["O", 0.5119, 0.037, 0.3741], ["O", 0.6463, 0.261, 0.4407], ["Y", 0.8507, 0.861, 0.1446], ["O", 0.3359, 0.3643, 0.8381], ["O", 0.241, 0.1345, 0.2845], ["O", 0.4008, 0.0025, 0.1553], ["O", 0.8613, 0.2649, 0.7818], ["O", 0.6808, 0.9232, 0.0734], ["O", 0.371, 0.5588, 0.3553], ["Y", 0.4151, 0.6673, 0.5192], ["O", 0.0038, 0.6277, 0.4363], ["O", 0.2538, 0.7915, 0.271], ["O", 0.8763, 0.6967, 0.6735], ["O", 0.3471, 0.8584, 0.7692], ["O", 0.9398, 0.1841, 0.2867], ["Y", 0.6225, 0.8888, 0.4647], ["Y", 0.5978, 0.0509, 0.1932], ["Y", 0.5978, 0.7711, 0.9953], ["Y", 0.9238, 0.7052, 0.865], ["O", 0.0409, 0.8499, 0.711], ["Al", 0.8924, 0.7339, 0.4063], ["Y", 0.7702, 0.2898, 0.2948], ["O", 0.638, 0.3398, 0.9369], ["Al", 0.2263, 0.2671, 0.3762], ["O", 0.2259, 0.2094, 0.0696], ["Y", 0.6938, 0.6215, 0.6119], ["O", 0.1617, 0.394, 0.3006], ["O", 0.5763, 0.898, 0.84], ["Al", 0.4908, 0.8697, 0.7153], ["Y", 0.4418, 0.1311, 0.5327], ["O", 0.746, 0.7143, 0.4537], ["Y", 0.1568, 0.8022, 0.1077], ["O", 0.9041, 0.3808, 0.5846], ["O", 0.0167, 0.9405, 0.221], ["O", 0.2274, 0.7546, 0.5322], ["O", 0.5862, 0.5443, 0.4757], ["O", 0.7523, 0.9671, 0.3109], ["O", 0.8429, 0.9106, 0.8203], ["Y", 0.1855, 0.6247, 0.3547], ["O", 0.4019, 0.4948, 0.0579], ["O", 0.9932, 0.8137, 0.0027], ["O", 0.3434, 0.299, 0.475], ["Y", 0.0136, 0.2076, 0.6347], ["Y", 0.4959, 0.3952, 0.3964], ["Al", 0.8669, 0.4083, 0.7313], ["O", 0.1099, 0.3988, 0.9807], ["Y", 0.7126, 0.2444, 0.6238], ["O", 0.7414, 0.9147, 0.6266], ["O", 0.8451, 0.4552, 0.324], ["Y", 0.2306, 0.4196, 0.1213]]}, "run_times": ["r²SCAN and HSE06 on the channel's crystal in our DFT code (8 atoms): 44 s on 16 vCPUs (Intel Xeon).", "melt, quench and vibrations of the glass with PET-MAD, 6 runs (100 atoms): 1,628 to 1,835 s each on 4 vCPUs (AMD EPYC, Intel Xeon).", "r²SCAN relaxation of the glass in our DFT code, 6 runs (100 atoms): 88 to 340 s each on 16 vCPUs (AMD EPYC, Intel Xeon).", "levels of the glass in our DFT code, once with HSE06 and twice with dielectric-dependent PBE0, 6 runs (100 atoms): 212 to 380 s each on 16 vCPUs (AMD EPYC, Intel Xeon).", "melt and quench of the insulator on the channel with PET-MAD, 10 runs (229 atoms): 599 to 1,861 s each on 16 vCPUs (AMD EPYC, Intel Xeon).", "r²SCAN relaxation of the stack in our DFT code, 10 runs (229 atoms): 166 to 407 s each on 16 vCPUs (AMD EPYC, Intel Xeon)."]}